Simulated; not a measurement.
{"series": "Loss of a proton from Fe(III) with n × 5-aminotetrazolate, at a net charge of +3 − n", "what_changes": "the number of ligands, n", "about": "These values are gathered from the members' own records, and the series may have further members that aren't given here. A pair of members is compared in the methods that have both. The methods disagree on it if two put it in opposite orders, each by more than any stated margin, and it's otherwise too close to tell if one is within that margin. Signs are counted likewise. A percentage is null where the mean size is within the margin. Agreement between methods doesn't show that they're right.", "quantities": [{"quantity": "pKa, with 12 outer waters", "methods_and_checks": ["Single points in def2-TZVPD and SMD water, with any CCSD(T) in a local approximation (DLPNO) and near its basis limit, on B3LYP-D4's structures and vibrations of the lowest forms that a learned potential proposed, at 25 °C. Any CCSD(T) has ωB97M-V's outer waters. All methods share their arrangements, which scatter by about 6 kJ/mol a solute, so small differences between members may be chance. Against 183 pKa values of complexes and oxoacids that were measured, or follow from measured constants, ωB97M-V's values with 12 outer waters were 1.6 powers of ten off on average (26% of their mean size), with a mean error of −0.3. The other methods' average misses were: PBE0-D3(BJ) 2.2, r²SCAN-D4 2.6, CCSD(T) 2.1 (on 81). Between like-charged cases that differ only in the ion or the ligand, the 1548 changes were off by 55% of their measured mean size, and 90% of the 1221 of a power of ten or more had the right sign. Within one oxidation state, the 563 changes were off by 80% of their measured mean size, and 85% of the 362 of a power of ten or more had the right sign. The check of ωB97M-V, whose marks were 2 powers of ten, 50% and 85%, was missed. "], "members": [{"member": "n = 1", "note": "[Fe(CH₃N₅)(OH)(H₂O)₄]²⁺ ⇌ [Fe(CH₃N₅)(OH)₂(H₂O)₃]⁺ + H⁺.", "ωB97M-V": 3.9, "PBE0-D3(BJ)": 3.4, "r²SCAN-D4": 2.1}, {"member": "n = 2", "note": "[Fe(CH₃N₅)₂(OH)₂(H₂O)₂]⁺ ⇌ [Fe(CH₂N₅)(CH₃N₅)(OH)₂(H₂O)₂] + H⁺.", "ωB97M-V": 3.9, "PBE0-D3(BJ)": 3.2, "r²SCAN-D4": 3.3}], "agreement": {"margin": 0.5, "all methods": {"on_each_member's_sign": {"agree": 2, "disagree": 0}, "on_each_pair's_order": {"agree": 0, "disagree": 0, "too_close_to_tell": 1}}, "PBE0-D3(BJ) against ωB97M-V": {"on_each_member's_sign": {"agree": 2, "disagree": 0}, "on_each_pair's_order": {"agree": 0, "disagree": 0, "too_close_to_tell": 1}, "mean_difference": -0.6, "mean_absolute_difference_as_percent_of_the_mean_size": 15.4, "mean_absolute_difference_in_changes_between_members_as_percent_of_their_mean_size": null}, "r²SCAN-D4 against ωB97M-V": {"on_each_member's_sign": {"agree": 2, "disagree": 0}, "on_each_pair's_order": {"agree": 0, "disagree": 0, "too_close_to_tell": 1}, "mean_difference": -1.2, "mean_absolute_difference_as_percent_of_the_mean_size": 30.8, "mean_absolute_difference_in_changes_between_members_as_percent_of_their_mean_size": null}}}, {"quantity": "pKa, with no outer waters", "methods_and_checks": ["Single points in def2-TZVPD and SMD water, with any CCSD(T) in a local approximation (DLPNO) and near its basis limit, on B3LYP-D4's structures and vibrations of the lowest forms that a learned potential proposed, at 25 °C. Each species' form was chosen by ωB97M-V, allowing for outer waters, and so needn't be its lowest without them, or in another method. Against 184 pKa values of complexes and oxoacids that were measured, or follow from measured constants, ωB97M-V's values with no outer waters were 3.7 powers of ten off on average (61% of their mean size), with a mean error of −1.6. The other methods' average misses were: PBE0-D3(BJ) 3.7, r²SCAN-D4 3.6, LC-ωPBE-D3(BJ) 3.8, CCSD(T) 4.3 (on 98). Between like-charged cases that differ only in the ion or the ligand, the 1583 changes were off by 91% of their measured mean size, and 87% of the 1256 of a power of ten or more had the right sign. Within one oxidation state, the 564 changes were off by 118% of their measured mean size, and 85% of the 363 of a power of ten or more had the right sign. The check of ωB97M-V, whose marks were 2 powers of ten, 50% and 85%, was missed. "], "members": [{"member": "n = 1", "note": "[Fe(CH₃N₅)(OH)(H₂O)₄]²⁺ ⇌ [Fe(CH₃N₅)(OH)₂(H₂O)₃]⁺ + H⁺.", "ωB97M-V": -0.6, "PBE0-D3(BJ)": 1.9, "r²SCAN-D4": 0.1, "LC-ωPBE-D3(BJ)": 2.0}, {"member": "n = 2", "note": "[Fe(CH₃N₅)₂(OH)₂(H₂O)₂]⁺ ⇌ [Fe(CH₂N₅)(CH₃N₅)(OH)₂(H₂O)₂] + H⁺.", "ωB97M-V": 3.0, "PBE0-D3(BJ)": 6.2, "r²SCAN-D4": 4.7, "LC-ωPBE-D3(BJ)": 6.9}], "agreement": {"margin": 0.5, "all methods": {"on_each_member's_sign": {"agree": 1, "disagree": 1}, "on_each_pair's_order": {"agree": 1, "disagree": 0}}, "PBE0-D3(BJ) against ωB97M-V": {"on_each_member's_sign": {"agree": 1, "disagree": 1}, "on_each_pair's_order": {"agree": 1, "disagree": 0}, "mean_difference": 2.85, "mean_absolute_difference_as_percent_of_the_mean_size": 158.3, "mean_absolute_difference_in_changes_between_members_as_percent_of_their_mean_size": 19.4}, "r²SCAN-D4 against ωB97M-V": {"on_each_member's_sign": {"agree": 1, "disagree": 0, "too_close_to_tell": 1}, "on_each_pair's_order": {"agree": 1, "disagree": 0}, "mean_difference": 1.2, "mean_absolute_difference_as_percent_of_the_mean_size": 66.7, "mean_absolute_difference_in_changes_between_members_as_percent_of_their_mean_size": 27.8}, "LC-ωPBE-D3(BJ) against ωB97M-V": {"on_each_member's_sign": {"agree": 1, "disagree": 1}, "on_each_pair's_order": {"agree": 1, "disagree": 0}, "mean_difference": 3.25, "mean_absolute_difference_as_percent_of_the_mean_size": 180.6, "mean_absolute_difference_in_changes_between_members_as_percent_of_their_mean_size": 36.1}}}]}